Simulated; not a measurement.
{"formula": "BaEu2Mn2O7", "space_group": "Cmcm", "property": "Bader charges", "method": {"name": "r²SCAN+U (U = 1.7 eV on Mn), with Bader's analysis of the density", "program": "our DFT code", "known_error": "In our tests on over 100 crystals, our DFT code's and VASP's mean charges of an element differed by 0.01 e in the median, and by about 0.3 e at most, in perchlorates, where our DFT code's match a calculation with all the electrons."}, "notes": ["Sites are numbered by element in the order of the structure's list, and are given only where an element's atoms differ by 0.05 e or more.", "A Bader charge is not an oxidation state: in a salt it's usually smaller, and in an alloy it also counts how the atoms share the space.", "Our own script averages the atoms' charges, and gives any maximum of the density on a bond between two like atoms of a non-metal or metalloid to those atoms.", "Electrons between the atoms, as in an electride, count as an atom's unless the density has a maximum there.", "The remaining notes are on the crystal's structure and ground state.", "r²SCAN can make the volume of a compound of divalent Eu 5% too small. It also binds trivalent Eu too weakly, by about 0.6 eV for each Eu atom beyond its usual error, in our test against measurement.", "r²SCAN+U can choose the wrong magnetic order, or give one to a crystal that really has none."], "caution": "The crystal's structure or ground state is in some doubt; see the notes after the results.", "structure": {"cell": {"a": 19.944, "b": 5.538, "c": 5.517}, "sites": [["Ba", "4c", 0, 0.2473, 0.25], ["Eu", "8g", 0.1835, 0.2361, 0.25], ["Mn", "8g", 0.1007, 0.7488, 0.25], ["O", "4c", 0, 0.7351, 0.25], ["O", "8e", 0.1021, 0, 0], ["O", "8e", 0.3891, 0, 0], ["O", "8g", 0.2027, 0.7857, 0.25]], "relaxed_in": "r²SCAN+U (U = 1.7 eV on Mn)", "starting_structure": "a calculated one from the Materials Project"}, "values": {"mean_charges_e": {"Ba": 1.57, "Eu": 1.92, "Mn": 1.85, "O": -1.3}, "charges_of_unlike_sites_e": {"O1": -1.29, "O2": -1.28, "O3": -1.28, "O4": -1.35}, "mean_basin_volumes_Å3": {"Ba": 20.2, "Eu": 15.8, "Mn": 7.2, "O": 12.3}}, "ground_state": {"method": "r²SCAN+U", "program": "our DFT code", "energy_above_hull_meV_per_atom": 0, "magnetic_order": "ferromagnetic", "kind_of_order_is_decided_in_this_method": false}, "notes_on_the_results": {"notes": ["The remaining notes are on the crystal's structure and ground state.", "Its Eu has a moment of about 6 μB, which marks it as trivalent, or nearly so. The real trivalent ion has no moment in its ground state, since its orbital moment, which is left out here, cancels its spin. r²SCAN+U also puts its one empty majority-spin 4f level at or just above the Fermi level, which closes any real gap or makes it far too narrow.", "The magnetic order is undecided, since the lowest states are too close to rank with confidence.", "r²SCAN puts europium's filled 4f states too high, which often closes a gap, and then makes its magnetic order unreliable. In that functional the crystal's electrons nearly fill whole bands, so the real one may well be a semiconductor."]}, "run_times": {"this_property": ["Our DFT code, r²SCAN+U single point with Bader charges (24 atoms, 320 k-points, spin-polarised): 5.4 min on 16 vCPUs (AMD EPYC)."]}}